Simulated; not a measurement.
{"formula": "PbHoInBr6", "space_group": "P-31c", "property": "band gap", "method": {"name": "HSE06, without phonons or spin–orbit coupling, but for the values that name the coupling", "program": "Our DFT code (and our DFT code for the ground state's spin–orbit coupling)", "known_error": "In our tests on ten halides of Tl or Pb, HSE06 without spin–orbit coupling missed the measured gap by 0.3 eV on average, either way."}, "notes": ["Real 4f levels can lie within the gap, and absorb light below it.", "In our tests on five halides of Tl or Pb, HSE06's gap with the coupling was 0.4 to 1.0 eV narrower than the measured one.", "The remaining notes are on the crystal's structure and ground state.", "Ho is calculated as trivalent, with its 4f electrons held in the core, so their moment and levels are left out. Its PAW file is pslibrary's, regenerated with an added f projector that was set by agreement with VASP."], "structure": {"cell": {"a": 7.524, "c": 13.342}, "sites": [["Pb", "2c", "1/3", "2/3", 0.25], ["Ho", "2d", "2/3", "1/3", 0.25], ["In", "2b", 0, 0, 0], ["Br", "12i", 0.024, 0.3772, 0.6281]], "relaxed_in": "r²SCAN+rVV10", "starting_structure": "a calculated one from the Alexandria database"}, "values": {"band_gap_eV": 3.78, "gap_type": "direct", "valence_top_at": "Γ", "conduction_bottom_at": "Γ", "least_direct_gap_eV": 3.78, "band_gap_with_spin_orbit_eV": 3.09, "least_direct_gap_with_spin_orbit_eV": 3.1}, "ground_state": {"method": "r²SCAN+rVV10", "program": "Our DFT code, and our DFT code for spin–orbit coupling", "energy_above_hull_meV_per_atom": 33, "band_gap_eV": 3.33, "band_gap_with_spin_orbit_eV": 2.63, "magnetic_order_without_4f_moments": "none"}, "notes_on_the_results": {"notes": ["The gap with spin–orbit coupling is HSE06's, less the 0.69 eV that the coupling takes from the gap in r²SCAN+rVV10 on this structure. That is only an estimate. The least direct gap with it is estimated in the same way. HSE06 itself wasn't run with the coupling, which the build that ran it can't add with 4f electrons in the core.", "The remaining notes are on the crystal's structure and ground state.", "The earlier builds can't add it with PAW files that hold 4f electrons in the core. The two runs' gaps are 2.63 eV with the coupling and 3.33 eV without it, and the gap that is given adds that change to the ground state's own."]}, "run_times": {"this_property": ["Our DFT code, HSE06 single point with band energies (18 atoms, 12 k-points, bands at 5 k-points): 5.5 min on 16 vCPUs (Intel Xeon)."]}}